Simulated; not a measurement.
{"title": "HF breaking the last Ge–Si back bond of (*Si)GeF₃, on Si₀.₅Ge₀.₅(100)-(2×1), with one H on each dimer atom (after 2 HF), at site 5", "sort": "cleavage of the last back bond", "process": "chemical etching, by neutral molecules or atoms in a vacuum, with no ions, light or solvent", "equation": "(*Si)GeF₃ + HF(g) → *SiH + GeF₄(g)", "notation": "A star marks an atom that is bound to the rest of the solid, a dot a dangling bond, and (g) one molecule or atom in the gas.", "surface": "Si₀.₅Ge₀.₅(100)-(2×1), with one H on each dimer atom. On the reacting Ge atom, F took the place of H. The surface had already been through (*Ge)(*Si)(*SiH)GeF + HF(g) → (*Ge)(*Si)GeF₂ + *SiH₂. Then came (*Ge)(*Si)GeF₂ + HF(g) → (*Si)GeF₃ + *GeH. Each earlier step gave the lowest such product that a search found, whatever its barrier.", "molecules": ["HF, hydrogen fluoride"], "series": [{"series": "A molecule breaks one of a surface atom's bonds (the etchant: HF; the surface: Si₀.₅Ge₀.₅(100)-(2×1), with one H on each dimer atom; the site: 5; the bond: to *Si (a back bond); the atom's end groups: F₃; the atom's bonds to the solid: 1; the earlier steps: 2 × HF)", "what_changes": "the proton's relay", "here": "none"}, {"series": "A molecule breaks one of a surface atom's bonds (the etchant: HF; the proton's relay: none; the atom's end groups: F₃; the atom's bonds to the solid: 1; the earlier steps: 2 × HF; the kind of bond: one to the solid)", "what_changes": "the surface and its site", "here": "Si₀.₅Ge₀.₅(100)-(2×1), with one H on each dimer atom; site 5; (*Si)GeF₃; bond to *Si (a back bond)"}, {"series": "A molecule breaks one of a surface atom's bonds (the etchant: HF; the proton's relay: none; the surface: Si₀.₅Ge₀.₅(100)-(2×1), with one H on each dimer atom; the site: 5; the atom's end groups at first: F; the kind of bond: one to the solid; the earlier steps' gas: HF)", "what_changes": "the number of earlier steps on that atom, and where an atom has unlike bonds the one that breaks", "here": "2, (*Si)GeF₃, bond to *Si (a back bond)"}], "method": {"slab": "The slab was cut from the bulk crystal, with 7 atomic layers and an H-capped back. The lowest 2 layers and their H are held. For this record DFT relaxed all but the 32 held atoms of the slab's 84 (Ge₂₈Si₂₈H₂₅F₃), in a periodic cell of 11.07 by 11.07 Å at 90° (1.22 nm²) that is 25 Å high. The cell's sides and the held atoms' places were set beforehand, with our DFT code, another plane-wave PAW code.", "dft": "Plane-wave PAW DFT in VASP 6.6.1, with a cutoff of 500 eV, a 2×2 mesh of k-points shifted from Γ by 0.5 and 0.5 of a step, Gaussian smearing of 0.01 eV and a dipole correction. Each gas is one molecule in a box, at the same cutoff. The PAW datasets are VASP's F_GW_new, Ge_GW, Ge_d, H_GW and Si, whose projectors are applied in real space on slabs. Of an element's two, the one with the d shell as valence is for its atoms in the bonds that the search named, those that leave, those bound to N, O or F before the step, and a gas's. Structures were converged on r²SCAN+rVV10's own forces, to 0.03 eV/Å unless a doubt says otherwise, by our optimiser, in which a learned potential only chooses the next point. Each energy is then a single point from a fresh start, with its total moment held at a whole number. Where a closed shell on a slab had orbitals that polarise easily, or a narrow gap, a start with opposed moments was tried too, and a triplet if that won, if the gap was narrow or, in r²SCAN+rVV10, if one atom had filled and empty levels close together. A molecule with a small gap was tried at other total moments. Other methods began from r²SCAN+rVV10's moments, and on a slab kept an open shell's total. The lowest state is given, and that search can miss a lower one. The values in HSE06-D3(BJ), rev-vdW-DF2 and RPBE are such single points on r²SCAN+rVV10's structures, and not those methods' own minima or saddles. RPBE has no dispersion term, so can put a state that dispersion binds, as it does a large adsorbed molecule, far too high. Short launches in RPBE start each run, seed its spins, and print the charges of r²SCAN+rVV10's orbitals, which they then hold still. Their energies and forces, of which VASP can warn, aren't used. HSE06's exact exchange is on VASP's coarser grid (PRECFOCK = Fast), which by an estimate puts about 1% of such cases off by 0.02 to 0.05 eV, or over 10% of a small value.", "search": "Paths were searched with the potential PET-MAD (PET-MAD-S 1.6, learned from r²SCAN without spin), with D3(BJ) added. From 1 choice of reacting atoms it relaxed 99 poses with the bonds half made, tried to climb from 5 of them to saddles, and drove the bonds from 10 other starts, and found 8 paths, repeats included. 6 of the lowest paths were then tried in DFT. The record gives one that runs downhill from the gas if there is one, and otherwise the lowest, preferring those without side reactions. Each saddle has a negative curvature in DFT, and was followed down on both sides. A lower path, or another reaction altogether, may exist. Any barrier between the gas and the path's start wasn't searched for in DFT. Beside those counts, a second search from 26 new starts, with another learned potential, offered DFT two further paths. The path that is given came from it. The lowest product was also sought by a second search, from new starts.", "clusters": "A value “on a cluster” is the slab's in HSE06-D3(BJ), plus the named method's less HSE06-D3(BJ)'s on H10F4GeSi4, which is cut from each structure around the reacting atoms, with H on its 8 cut bonds. A gas is its own cluster. Those runs are PySCF's, all-electron and scalar-relativistic (X2C), with density fitting and no counterpoise correction. The functionals are in x2c-TZVPPall with added diffuse functions, and the VV10 and rVV10 terms are evaluated on densities that were converged without them. CCSD(T) is on restricted Hartree–Fock orbitals in x2c-TZVPPall, with a frozen core, and without the empty natural orbitals that MP2 and HSE06 hardly fill. MP2 adds those orbitals and the step to x2c-QZVPPall with diffuse functions, without extrapolating. Whatever the cluster leaves out, such as most of a molecule's binding by dispersion, stays the hybrid's. As a test of the cut, the change from r²SCAN+rVV10 to HSE06-D3(BJ) in the barrier differs by 0.07 eV between cluster and slab, or 3% of that value. In six steps of deposition, ωB97M-V's values on a cluster lay a mean 0.07 eV (6%) from its values on the whole slab in our DFT code, mostly binding more, and 0.19 eV (25%) for one adsorption.", "zero_point_terms": "They are harmonic, from the vibrations of 11 atoms at and around the reacting bonds, with all the others held. DFT's are from central differences of 0.03 Å, which soften the turning of an X–H, so that a free H₂'s or HF's reads up to about 200i cm⁻¹. "}, "known_errors": ["Where 17 saddles from the same search were set against experiments, mostly for small molecules on silicon and metals, r²SCAN+rVV10's energy from the gas was off by 0.38 eV on average (70% of their mean size), and too low in 16. Against seven measured activation energies of eliminations from silanes, halodisilanes and germanes in the gas, r²SCAN+rVV10 with zero-point terms was off by 0.18 eV on average (8%), and missed our mark on the changes between like reactions (0.28 eV off, or about 100% of their mean size). On those molecules ωB97M-V (7%) and CCSD(T) (5%) met our marks. The highest step of one atom's removal didn't predict the measured activation energies of eight whole etches of Si and SiO₂, and missed our mark. Three of those, all by halogens or their atoms, had a stage for which no path to a stable product was found, and the other five were off by 0.8 eV on average (about 80%). These checks, and any counts of repeated searches, are from calculations in our DFT code, another code. The quickest 26 of 28 steps that were searched afresh in both codes had the same sort of outcome, though in one a search found only a part of the path. Their r²SCAN+rVV10 barriers and other energies differed by a mean 0.018 eV (under 2%), and by at most 0.05 eV but for two reaction energies (0.13 and 0.28 eV), whose searches probably found different products. The other 2 weren't compared.", "In a random 44 steps with a whole barrier, a harder search from another seed moved that by a mean 0.04 eV (3%), and lowered no highest saddle by over 0.05 eV, but in two it found only a barrier 0.3 or 0.5 eV (5 or 48%) higher. Of eight with a partial or stray path, it lowered one by 1.05 eV (75% of those barriers' mean). Of 11 with no barrier, it gave a saddle in one. ", "Energies are electronic ones, extrapolated to no smearing, with no zero-point, thermal or entropy terms and no spin–orbit coupling. They hold for this slab and coverage, and the slab's size wasn't varied for this case.", "A surface that earlier steps prepared may not be in its lowest form. ", "The earlier steps leave the group in a pit, where its neighbours' new atoms can press on it, and its leaving relieves that strain. "], "doubts": ["The alloy is one random arrangement, with each layer half Ge and every dimer Si–Ge, whereas Ge gathers at a real face."], "reacting_bonds": {"mechanism_searched": "The reacting Ge atom gains F, and the Si atom from which it parts gains H.", "site_and_mechanism": "directly", "bonds_to_form": ["Ge54–F85", "Si43–H86"], "bonds_to_break": ["F85–H86", "Ge54–Si43"]}, "outcome": "One saddle was found on the path.", "values": [{"quantity": "barrier", "definition": "The energy of the saddle less that of the adsorbed complex. The path itself starts 0.15 eV above the latter, and no barrier between those two was calculated.", "eV": {"r²SCAN+rVV10": 2.09, "CCSD(T) on a cluster": 2.48, "HSE06-D3(BJ)": 2.29, "rev-vdW-DF2": 2.06, "RPBE": 2.17, "ωB97M-V on a cluster": 2.37}, "agreement": "The slab's 3 methods with dispersion span 0.23 eV, or 11% of r²SCAN+rVV10's value.", "zero_point_term_to_add_eV": {"r²SCAN+rVV10": -0.16}}, {"quantity": "saddle's energy from the gas", "definition": "The energy of the saddle less that of the reactants apart. It's negative where the saddle lies below the gas's level.", "eV": {"r²SCAN+rVV10": 1.63, "CCSD(T) on a cluster": 2.13, "HSE06-D3(BJ)": 1.91, "rev-vdW-DF2": 1.65, "RPBE": 2.03, "ωB97M-V on a cluster": 2.01}, "agreement": "The slab's 3 methods with dispersion agree on the sign, and span 0.28 eV, or 17% of r²SCAN+rVV10's value. RPBE, without dispersion, has the same sign as r²SCAN+rVV10.", "zero_point_term_to_add_eV": {"r²SCAN+rVV10": -0.09}}, {"quantity": "reverse barrier", "definition": "The energy of the saddle less that of the path's end.", "eV": {"r²SCAN+rVV10": 1.74, "CCSD(T) on a cluster": 2.35, "HSE06-D3(BJ)": 1.95, "rev-vdW-DF2": 1.63, "RPBE": 2.13, "ωB97M-V on a cluster": 2.15}, "agreement": "The slab's 3 methods with dispersion span 0.32 eV, or 18% of r²SCAN+rVV10's value.", "zero_point_term_to_add_eV": {"r²SCAN+rVV10": -0.11}}, {"quantity": "adsorption energy", "definition": "The energy of the adsorbed complex less that of the reactants apart. It's negative where the gas binds, before it reacts. Only places near the reacting sites were searched.", "eV": {"r²SCAN+rVV10": -0.46, "CCSD(T) on a cluster": -0.34, "HSE06-D3(BJ)": -0.37, "rev-vdW-DF2": -0.41, "RPBE": -0.14, "ωB97M-V on a cluster": -0.36}, "agreement": "The slab's 3 methods with dispersion agree on the sign, and span 0.09 eV, or 20% of r²SCAN+rVV10's value. RPBE, without dispersion, has the same sign as r²SCAN+rVV10.", "zero_point_term_to_add_eV": {"r²SCAN+rVV10": 0.07}}, {"quantity": "reaction energy", "definition": "The energy of the products apart less that of the reactants apart. It's negative where the step releases energy. The surface after was relaxed from this path's end, and may not be in its lowest form.", "eV": {"r²SCAN+rVV10": 0.25, "CCSD(T) on a cluster": 0.11, "HSE06-D3(BJ)": 0.32, "rev-vdW-DF2": 0.33, "RPBE": -0.33, "ωB97M-V on a cluster": 0.2}, "agreement": "The slab's 3 methods with dispersion agree on the sign, and span 0.08 eV, or 32% of r²SCAN+rVV10's value. RPBE, without dispersion, has the opposite sign to r²SCAN+rVV10.", "zero_point_term_to_add_eV": {"r²SCAN+rVV10": 0.0}}, {"quantity": "reaction energy before anything leaves", "definition": "The energy of the path's end less that of the reactants apart.", "eV": {"r²SCAN+rVV10": -0.11, "CCSD(T) on a cluster": -0.22, "HSE06-D3(BJ)": -0.03, "rev-vdW-DF2": 0.02, "RPBE": -0.1, "ωB97M-V on a cluster": -0.14}, "agreement": "The slab's 3 methods with dispersion lie on both sides of zero, and span 0.13 eV, or 118% of r²SCAN+rVV10's value. RPBE, without dispersion, has the same sign as r²SCAN+rVV10.", "zero_point_term_to_add_eV": {"r²SCAN+rVV10": 0.03}}, {"quantity": "desorption energy of what leaves", "definition": "The energy of the products apart less that of the path's end. It includes the surface's relaxation afterwards, and no barrier to it was searched for.", "eV": {"r²SCAN+rVV10": 0.36, "CCSD(T) on a cluster": 0.32, "HSE06-D3(BJ)": 0.35, "rev-vdW-DF2": 0.31, "RPBE": -0.23, "ωB97M-V on a cluster": 0.34}, "agreement": "The slab's 3 methods with dispersion agree on the sign, and span 0.05 eV, or 14% of r²SCAN+rVV10's value. RPBE, without dispersion, has the opposite sign to r²SCAN+rVV10.", "zero_point_term_to_add_eV": {"r²SCAN+rVV10": -0.02}}], "rate_constants": {"about": "log₁₀ of rates in s⁻¹ over one saddle at one site, by harmonic transition-state theory. Each takes its method's energies, and r²SCAN+rVV10's quantum vibrations of the atoms that the zero-point terms cover, with those under 50 cm⁻¹ raised to that. The spread is that of the methods with dispersion. It isn't the whole error, since tunnelling, other paths, anharmonic motion and the other atoms' entropy are left out. None is given where a barrier is too low for the theory, or from a molecule that the method binds by under 3kT. They haven't been checked against measurements, and aren't rates of growth or etching.", "tables": [{"of": "From the gas over the saddle. It's for a free site and an ideal gas at 1 Torr, and holds while adsorbed molecules mostly desorb again. None is given where they would mostly fill the site.", "rates": [{"celsius": 25, "log10_per_second": {"r²SCAN+rVV10": -23.2, "CCSD(T) on a cluster": -31.7, "HSE06-D3(BJ)": -28.0, "rev-vdW-DF2": -23.4, "RPBE": -30.0, "ωB97M-V on a cluster": -29.6}, "spread_in_decades": 8.5}, {"celsius": 250, "log10_per_second": {"r²SCAN+rVV10": -12.0, "CCSD(T) on a cluster": -16.9, "HSE06-D3(BJ)": -14.8, "rev-vdW-DF2": -12.2, "RPBE": -15.9, "ωB97M-V on a cluster": -15.7}, "spread_in_decades": 4.9}, {"celsius": 600, "log10_per_second": {"r²SCAN+rVV10": -6.0, "CCSD(T) on a cluster": -8.9, "HSE06-D3(BJ)": -7.6, "rev-vdW-DF2": -6.1, "RPBE": -8.3, "ωB97M-V on a cluster": -8.2}, "spread_in_decades": 2.9}]}, {"of": "From the adsorbed complex over the saddle. The molecule can desorb instead, so this doesn't rank gases by how readily they react.", "rates": [{"celsius": 25, "log10_per_second": {"r²SCAN+rVV10": -20.5, "CCSD(T) on a cluster": -27.1, "HSE06-D3(BJ)": -23.9, "rev-vdW-DF2": -20.0, "RPBE": null, "ωB97M-V on a cluster": -25.4}, "spread_in_decades": 7.1}, {"celsius": 250, "log10_per_second": {"r²SCAN+rVV10": -6.5, "CCSD(T) on a cluster": -10.2, "HSE06-D3(BJ)": -8.4, "rev-vdW-DF2": -6.2, "RPBE": null, "ωB97M-V on a cluster": -9.2}, "spread_in_decades": 4.0}, {"celsius": 600, "log10_per_second": {"r²SCAN+rVV10": 1.1, "CCSD(T) on a cluster": -1.2, "HSE06-D3(BJ)": -0.1, "rev-vdW-DF2": 1.2, "RPBE": null, "ωB97M-V on a cluster": -0.6}, "spread_in_decades": 2.4}]}, {"of": "Backwards from the path's end over the saddle. The molecule can desorb instead, so this doesn't rank gases by how readily they react.", "rates": [{"celsius": 25, "log10_per_second": {"r²SCAN+rVV10": -15.6, "CCSD(T) on a cluster": -25.9, "HSE06-D3(BJ)": -19.1, "rev-vdW-DF2": -13.7, "RPBE": null, "ωB97M-V on a cluster": -22.5}, "spread_in_decades": 12.2}, {"celsius": 250, "log10_per_second": {"r²SCAN+rVV10": -3.7, "CCSD(T) on a cluster": -9.5, "HSE06-D3(BJ)": -5.6, "rev-vdW-DF2": -2.5, "RPBE": null, "ωB97M-V on a cluster": -7.6}, "spread_in_decades": 7.0}, {"celsius": 600, "log10_per_second": {"r²SCAN+rVV10": 2.8, "CCSD(T) on a cluster": -0.7, "HSE06-D3(BJ)": 1.6, "rev-vdW-DF2": 3.5, "RPBE": null, "ωB97M-V on a cluster": 0.5}, "spread_in_decades": 4.2}]}]}, "notes": ["A separate search over sites and conformers found no product of this equation alone that lies more than 0.05 eV below this path's."], "states": {"about": "All of these are r²SCAN+rVV10's, unless a key names another method. An atom's number is its place in the cell, and a bonded neighbour is any atom within about 1.3 times the sum of the covalent radii, which at a saddle can be a mere contact. Energies count from the surface before the step, with any arriving gas far away. An imaginary wavenumber is from DFT's curvature along a direction that the optimiser's model gave, so its size is roughly a lower limit. Stiff vibrations are the harmonic ones above 1300 cm⁻¹, of the atoms around the reacting bonds alone. A slab's gap and edges are those of the whole thin slab at its k-points, surface states and underside included, so they aren't the material's own. Those points omit Γ, so they can overstate even the slab's gap, and serve only to compare states. Where a molecule has no bound empty level, its LUMO is a state of its box. The dipole is the whole cell's, and is positive where its positive end is on top. Bader's charges are left out where their basins were doubtful, and on a slab with covalent bonds between like atoms, where their signs can mislead. Hirshfeld's are on another scale, and are usually several times smaller. ", "in_order": [{"state": "the surface before the step", "is": "a minimum", "lengths_Å": {"Ge54–Si43": 2.39}, "stiff_vibrations_per_cm": [2188], "bonded_neighbours_Å": {"Si43": "Si51 2.35, Si34 2.38, Si35 2.38, Ge54 2.39", "Ge54": "F80 1.73, F83 1.75, F81 1.75, Si43 2.39"}, "hirshfeld_charges_e": {"Si43": 0.03, "Ge54": 0.47}, "gap_eV": {"r²SCAN+rVV10": 1.81, "HSE06-D3(BJ)": 2.22}, "band_edges_from_the_vacuum_eV": {"r²SCAN+rVV10": {"highest_filled": -5.65, "lowest_empty": -3.84}, "HSE06-D3(BJ)": {"highest_filled": -5.88, "lowest_empty": -3.66}}, "dipole_e_Å": -0.38}, {"state": "the arriving gas", "is": "a molecule of HF", "lengths_Å": {"F85–H86": 0.92}, "stiff_vibrations_per_cm": [4055], "bonded_neighbours_Å": {"F85": "H86 0.92", "H86": "F85 0.92"}, "hirshfeld_charges_e": {"F85": -0.22, "H86": 0.22}, "homo_lumo_gap_eV": {"r²SCAN+rVV10": 9.72, "HSE06-D3(BJ)": 10.73}}, {"state": "the adsorbed complex", "is": "a minimum off the path, the lowest that was found with the gas whole, which may lie at another site", "energy_eV": -0.46, "lengths_Å": {"F85–H86": 0.94, "H86–F80": 1.66, "F85–Si53": 3.07}, "stiff_vibrations_per_cm": [2188, 3643], "bonded_neighbours_Å": {"Si53": "H77 1.48, Ge46 2.37, Ge45 2.39, Ge50 2.44", "F80": "Ge54 1.77", "F85": "H86 0.94", "H86": "F85 0.94"}, "hirshfeld_charges_e": {"Si53": 0.1, "F80": -0.18, "F85": -0.2, "H86": 0.14}, "gap_eV": {"r²SCAN+rVV10": 1.8, "HSE06-D3(BJ)": 2.21}, "dipole_e_Å": -0.42}, {"state": "the path's start", "is": "a minimum", "energy_eV": -0.3, "lengths_Å": {"Ge54–F85": 3.73, "Si43–H86": 4.68, "F85–H86": 0.94, "Ge54–Si43": 2.43}}, {"state": "the saddle", "is": "a saddle", "energy_eV": 1.63, "lengths_Å": {"Ge54–F85": 2.0, "Si43–H86": 1.76, "F85–H86": 1.32, "Ge54–Si43": 2.68}, "angles_deg": {"H86–F85–Ge54": 64, "Si43–Ge54–F85": 81, "F85–H86–Si43": 168, "Ge54–Si43–H86": 43}, "imaginary_wavenumber_per_cm": 1066, "stiff_vibrations_per_cm": [2216], "bonded_neighbours_Å": {"Si43": "H86 1.76, Si51 2.35, Si35 2.39, Si34 2.41, Ge54 2.68", "Ge54": "F81 1.72, F83 1.72, F80 1.76, F85 2.00, H86 1.85, Si43 2.68", "F85": "Ge54 2.00", "H86": "Si43 1.76, Ge54 1.85"}, "hirshfeld_charges_e": {"Si43": 0.04, "Ge54": 0.56, "F85": -0.16, "H86": 0.02}, "gap_eV": {"r²SCAN+rVV10": 1.61, "HSE06-D3(BJ)": 2.08}, "dipole_e_Å": -0.46}, {"state": "the path's end", "is": "a minimum", "energy_eV": -0.11, "lengths_Å": {"Ge54–F85": 1.7, "Si43–H86": 1.48, "F85–H86": 2.57, "Ge54–Si43": 4.81}, "stiff_vibrations_per_cm": [2165, 2209], "bonded_neighbours_Å": {"Si43": "H86 1.48, Si51 2.33, Si35 2.35, Si34 2.37", "Ge54": "F83 1.69, F80 1.69, F85 1.70, F81 1.70", "F85": "Ge54 1.70", "H86": "Si43 1.48"}, "hirshfeld_charges_e": {"Si43": 0.05, "Ge54": 0.76, "F85": -0.17, "H86": -0.08}, "gap_eV": {"r²SCAN+rVV10": 1.83, "HSE06-D3(BJ)": 2.24}, "dipole_e_Å": -0.04}, {"state": "the surface after the step", "is": "a minimum", "lengths_Å": {"Si43–H86": 1.49}, "stiff_vibrations_per_cm": [2161, 2180], "bonded_neighbours_Å": {"Si43": "H86 1.49, Si51 2.34, Si35 2.36, Si34 2.37", "H86": "Si43 1.49"}, "hirshfeld_charges_e": {"Si43": 0.06, "H86": -0.07}, "gap_eV": {"r²SCAN+rVV10": 1.83, "HSE06-D3(BJ)": 2.23}, "band_edges_from_the_vacuum_eV": {"r²SCAN+rVV10": {"highest_filled": -5.09, "lowest_empty": -3.26}, "HSE06-D3(BJ)": {"highest_filled": -5.31, "lowest_empty": -3.07}}, "dipole_e_Å": 0.01}, {"state": "the leaving gas", "is": "a molecule of GeF₄", "lengths_Å": {"Ge54–F85": 1.69}, "bonded_neighbours_Å": {"Ge54": "F80 1.69, F85 1.69, F81 1.69, F83 1.69", "F85": "Ge54 1.69"}, "hirshfeld_charges_e": {"Ge54": 0.79, "F85": -0.2}, "homo_lumo_gap_eV": {"r²SCAN+rVV10": 8.15, "HSE06-D3(BJ)": 9.75}}]}, "structures": {"about": "Positions in Å of the reacting groups and the atoms that hold them, with the vacuum along +z. The minima and saddles are r²SCAN+rVV10's. The slab is periodic in its plane, so two bonded atoms may be printed a cell apart.", "the path's start": "Si34 5.54 8.28 12.68; Si35 2.70 11.05 12.46; Si43 4.19 9.87 13.88; Si51 5.09 11.64 15.13; Ge54 2.96 9.06 15.80; F80 3.10 10.30 17.02; F81 1.26 8.73 16.11; F83 3.74 7.72 16.67; F85 2.71 5.39 16.43; H86 3.10 6.23 16.61", "the saddle": "Si34 5.63 8.29 12.60; Si35 2.70 10.97 12.49; Si43 4.27 9.82 13.87; Si51 5.11 11.62 15.14; Ge54 3.53 8.76 16.21; F80 2.87 10.35 16.61; F81 2.37 7.84 17.08; F83 4.98 8.75 17.14; F85 4.10 7.10 15.27; H86 4.10 8.21 14.54", "the path's end": "Si34 5.56 8.31 12.63; Si35 2.74 11.04 12.40; Si43 4.16 9.81 13.82; Si51 5.01 11.54 15.13; Ge54 3.17 6.85 17.48; F80 1.78 7.78 17.75; F81 2.77 5.45 16.60; F83 3.81 6.37 18.97; F85 4.33 7.78 16.67; H86 3.26 9.03 14.70"}, "run_times": ["search for the lowest product with the learned potential PET-MAD and D3(BJ), 3 runs (82 to 86 atoms): 91 to 248 s each on 16 vCPUs (AMD EPYC).", "relaxations with the learned potential PET-MAD and D3(BJ) (84 atoms): 170 s on 8 vCPUs (AMD EPYC).", "search for the step's paths with the learned potential PET-MAD and D3(BJ) (86 atoms): 3,175 s on 16 vCPUs (AMD EPYC).", "starts for a second search with the learned potential PET-MAD and D3(BJ) (86 atoms): 196 s on 8 vCPUs (AMD EPYC).", "searches for saddles and their ends with a learned potential, and not DFT (86 atoms): 93 s on one shared H100.", "single points on a second search's paths with the learned potential PET-MAD and D3(BJ) (86 atoms): 91 s on 4 vCPUs (Intel Xeon).", "first guesses at the step's saddles with the learned potential PET-MAD and D3(BJ) (86 atoms): 243 s on 16 vCPUs (AMD EPYC).", "relaxations with a learned potential, and not DFT (81 atoms): 13 s on one shared H100.", "checks of the proposed structures with the learned potential PET-MAD and D3(BJ) (86 atoms): 78 s on 8 vCPUs (AMD EPYC).", "single points of a molecule or a capped cluster in HSE06-D3(BJ), ωB97M-V, r²SCAN+rVV10, in a triple-zeta basis, in PySCF, 7 runs (2 to 19 atoms): 10 to 193 s each on 8 vCPUs (AMD EPYC).", "CCSD(T) of a molecule or a capped cluster in a triple-zeta basis, with MP2 in a quadruple-zeta one, in PySCF, 4 runs (17 to 19 atoms): 512 to 1,084 s each on 16 vCPUs (AMD EPYC).", "CCSD(T) of a molecule or a capped cluster in a triple-zeta basis, with MP2 in a quadruple-zeta one, in PySCF, 3 runs (2 to 14 atoms): 10 to 78 s each on 8 vCPUs (AMD EPYC)."]}